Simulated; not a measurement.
{"step": "CCCCC* → CCC* + C2*", "face": "MnP-type RhSi(011)", "about": "Part of a survey of atoms and small clusters of C, B, Si and P, some with N or O, which a precursor or co-reactant might leave in the thermal atomic layer deposition of RhSi on itself. The slab was cut from the crystal at rev-vdW-DF2's lattice (a = 5.570, b = 3.107, c = 6.393 Å), and is 7.0 Å thick, with its lowest 50% of atoms held and Si outermost. In rev-vdW-DF2 it had the lowest surface energy of 38 endings of 9 low-index faces that aren't polar, each in its smallest cell, at chemical potentials midway between those of the film's equilibria with its two neighbouring solids. In rev-vdW-DF2's tests of this slab with Cl, CO and an adatom, a finer k-mesh than the energies' moved an energy of adsorption by up to 0.02 eV (1.2%), and more held layers by 0.05 eV (3.8%), where the percentages are of those energies' mean size. The film is taken to be this form of the crystal, though it may grow in another, or be amorphous.", "method": "Plane-wave PAW DFT in our DFT code. rev-vdW-DF2 made the structures and vibrations, from starts that learned potentials proposed, and r²SCAN+rVV10, optB88-vdW and RPBE are single points on those structures. optB88-vdW is close kin to rev-vdW-DF2, so their agreement shows little, and RPBE has no dispersion, so it binds large fragments too weakly. A star marks what is adsorbed. Each fragment is alone in its cell on a clean face, where a film that grows is crowded and rough. Energies are electronic, with no zero-point energy unless they say so. The slab is Rh48Si48, with its lowest 48 atoms held, in a cell of 1.58 nm² by 22.5 Å, with a dipole correction. Its k-mesh is 2×2 shifted for structures and 2×2 shifted for energies, which are extrapolated from a Gaussian smearing of 0.2 eV. Each energy had a search for lower electronic states. rev-vdW-DF2's also tested for a magnet, and the other methods have spin only where it found one. Wavenumbers are with the slab held still, so by the reduced mass the stretch of a bond to one of its atoms is too low, by up to about half where that atom is much the lighter. Reactants and products are each at their lowest found, and apart, from runs that aren't among those timed here. Atoms count as bonded within 1.22 times the sum of their covalent radii plus 0.1 Å, and hollows of different stacking aren't told apart.", "search": "The learned potential PET-MAD began 18 scans and 40 guesses with the bonds half made, and refined the lowest, which it also tried at 24 other places. Another learned potential climbed from 32 copies of the lowest tops. DFT tried 4 of the lowest paths, and a lower one may exist. Moves between sites and conformers are taken to be faster than the step. One calculator jumped between all these structures, which is the likely cause of any warning on its trajectory's energy.", "known_errors": ["Against 15 barriers of small molecules on Ru, Rh, Ir and NiAl, derived from measurements (three are those of functionals that match molecular beams, one of them RPBE), the mean absolute error was 0.41 eV (46% of the mean size) in rev-vdW-DF2, 0.50 (55%) in r²SCAN+rVV10, 0.35 (39%) in optB88-vdW and 0.16 (18%) in RPBE. On average rev-vdW-DF2 put the 7 from the gas 0.56 eV (77%) too low, the 5 splittings on the surface 0.29 eV (31%) too low and the 3 recombinations 0.28 eV (22%) too high. In rev-vdW-DF2, 29 differences between them of over 0.2 eV (0.87 on average) were 58% off, and 86% had the right sign. So rev-vdW-DF2 missed our pass mark (0.2 eV and 25%, with differences under 50% off and 85% right in sign). RPBE met it. Trends between faces are barely tested. No measured case had a halogen, a precursor or a large ligand, or was on Mo or a silicide.", "No measured case had B, Si, P, a bare cluster or a C–C scission, and the error in an energy of formation grows with each atom.", "A random 162 steps were searched again on PET-MAD alone, about three times as hard and from another seed. In rev-vdW-DF2 its top was over 0.1 eV lower (about 14% of a typical barrier) in 24, and that much higher in 11. Only 10 of the lower ones were converged saddles that lead to the products, and those were at most 0.5 eV lower.", "As a test of the program alone, VASP made r²SCAN+rVV10 single points on the same structures for 1099 steps of smaller fragments without spin. Its barriers differed from our DFT code's by a mean 0.004 eV (0.6% of their mean size), and by at most 0.03."], "outcome": "The top is a saddle that was converged on DFT's forces, with a negative curvature along its mode. DFT relaxations from its two sides gave the structures before and after it. Those could stop at 0.05 eV/Å, so either may be a shelf and no true minimum.", "top_above_the_reactants_eV": {"rev-vdW-DF2": 1.77, "r²SCAN+rVV10": 2.08, "optB88-vdW": 1.83, "RPBE": 1.97, "range": "0.31 eV, 16% of their mean size (0.31 eV without RPBE)"}, "reaction_energy_eV": {"rev-vdW-DF2": 0.78, "r²SCAN+rVV10": 0.78, "optB88-vdW": 0.84, "RPBE": 0.84, "range": "0.06 eV, 7% of their mean size (0.06 eV without RPBE)", "signs": "agree"}, "rates": {"about": "By transition-state theory, at kT/h over the highest in free energy of the top and the two sides, with no tunnelling, diffusion or count of equivalent paths. Where two fragments meet, a constant is per site, and is to be multiplied by both coverages. The adsorbate's atoms vibrate harmonically on a rigid slab, with imaginary modes and those under 50 cm⁻¹ raised to that, which understates the entropy of what is loosely bound.", "°C": [200, 300, 400], "forward": {"rev-vdW-DF2_zero_point_change_to_the_top_eV": -0.08, "rev-vdW-DF2_prefactor_over_the_top_at_300_°C_per_s": "4.6e+12", "log10_rate_constant_per_s": {"rev-vdW-DF2": [-5.3, -2.2, 0.1], "r²SCAN+rVV10": [-8.7, -4.9, -2.3], "optB88-vdW": [-6.0, -2.7, -0.4], "RPBE": [-7.5, -4.0, -1.4], "range": [3.4, 2.7, 2.4], "range_without_RPBE": [3.4, 2.7, 2.4]}}, "backward": {"rev-vdW-DF2_zero_point_change_to_the_top_eV": -0.03, "rev-vdW-DF2_prefactor_over_the_top_at_300_°C_per_s": "4.9e+12", "log10_rate_constant_per_s": {"rev-vdW-DF2": [2.5, 4.3, 5.6], "r²SCAN+rVV10": [-0.8, 1.6, 3.3], "optB88-vdW": [2.5, 4.3, 5.6], "RPBE": [1.0, 3.1, 4.5], "range": [3.3, 2.7, 2.3], "range_without_RPBE": [3.3, 2.7, 2.3]}}}, "in_rev-vdW-DF2": {"apart": {"CCCCC*": "C to 1 Rh and 1 Si (×2); C to 1 Rh (×2); C to 1 Si", "C2*": "C to 2 Rh and 1 Si (×2)", "CCC*": "C to 2 Rh and 1 Si; C to 1 Rh; C to 1 Rh and 1 Si"}, "along_the_path": {"before": {"eV_against_the_top_on_the_structures_mesh": -0.52, "parting_C3–C4_Å": 1.49, "bonded": "C to 1 Rh and 1 Si (×3); C to 1 Rh (×2)"}, "top": {"eV_against_the_top_on_the_structures_mesh": 0.0, "parting_C3–C4_Å": 2.02, "bonded": "C to 1 Rh and 1 Si (×2); C to 1 Rh; C to 2 Rh and 1 Si; C to 2 Rh"}, "after": {"eV_against_the_top_on_the_structures_mesh": -0.52, "parting_C3–C4_Å": 2.94, "bonded": "C to 1 Rh and 1 Si (×2); C to 1 Rh; C to 2 Rh and 1 Si; C to 2 Rh"}}, "at_the_top": {"bonds_to_the_slab_Å": {"C1–Si(s)": [1.85], "C1–Rh(s)": [2.35], "C2–Rh(s)": [2.21], "C3–Si(s)": [1.89], "C3–Rh(s)": [2.26, 2.42], "C4–Si(s)": [1.92], "C4–Rh(s)": [2.26], "C5–Rh(s)": [1.93, 2.43]}, "own_bonds_Å": {"C1–C2": 1.31, "C2–C3": 1.38, "C4–C5": 1.32}, "bader_charge_e": -2.62, "bader_charges_e": {"C1": -0.74, "C2": -0.23, "C3": -0.67, "C4": -0.7, "C5": -0.29}, "work_function_eV": {"clean": 4.84, "with_it": 5.05}, "d_band_centre_of_the_bonded_atoms_when_clean_eV": -2.06, "largest_move_of_a_slab_atom_Å": 0.35, "wavenumbers_cm-1": "429i 220 256 297 322 353 403 436 451 479 512 572 1111 1476 1626", "structure_Å": "C1 0.00 0.00 1.15; C2 -1.21 0.51 1.19; C3 -2.58 0.47 1.09; C4 -3.41 -1.36 1.25; C5 -2.40 -2.13 0.91; Rh(s) 1.14 0.87 -0.72; Si(s) 0.90 -1.37 0.31; Rh(s) -1.47 1.90 -0.52; Rh(s) -3.09 -0.59 -0.85; Si(s) -3.86 1.63 0.33; Si(s) -5.05 -1.71 0.33; Rh(s) -1.14 -2.63 -0.48"}}, "run_times": ["a search for a fragment's poses with the learned potential PET-MAD (101 atoms): 751 s on 16 vCPUs (Intel Xeon).", "a search for a step's saddles with the learned potential PET-MAD (101 atoms): 440 s on 16 vCPUs (AMD EPYC).", "rev-vdW-DF2 search for a saddle and its ends in our DFT code, with the learned potential PET-MAD choosing the steps, 2 runs (101 atoms): 811 to 840 s each on 16 vCPUs (AMD EPYC, Intel Xeon).", "rev-vdW-DF2 relaxation of a slab in our DFT code (96 atoms): 34 s on 16 vCPUs (AMD EPYC).", "rev-vdW-DF2 single point on a slab in our DFT code, with a search for lower electronic states, 3 runs (96 to 101 atoms): 20 to 323 s each on 16 vCPUs (AMD EPYC).", "r²SCAN+rVV10 single point on a slab in our DFT code, with a search for lower electronic states, 2 runs (96 to 101 atoms): 98 to 275 s each on 16 vCPUs (AMD EPYC, Intel Xeon).", "optB88-vdW single point on a slab in our DFT code, with a search for lower electronic states, 2 runs (96 to 101 atoms): 34 to 47 s each on 16 vCPUs (AMD EPYC).", "RPBE single point on a slab in our DFT code, with a search for lower electronic states, 2 runs (96 to 101 atoms): 19 to 26 s each on 16 vCPUs (AMD EPYC).", "searches for saddles and their ends with a learned potential, and not DFT (101 atoms): 16 s on one shared H100.", "rev-vdW-DF2 force constants of an adsorbate by finite differences in our DFT code (101 atoms): 816 s on 16 vCPUs (AMD EPYC)."]}